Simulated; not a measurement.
{"film": "amorphous Ga–Zn oxide (Ga:Zn = 1:2)", "defect": "one added H", "method": "Plane-wave PAW DFT in VASP 6.6.1, with the potentials In_d, Ga_d_GW, Zn, O and H, at 450 eV, in a periodic amorphous cell of about 72 metal atoms, made self-consistent at the one k-point (¼, ¼, ¼). Each run begins with a rough one in PBEsol, which in a charged cell gives a BRMIX warning, as it starts from neutral atoms. Every run is a single point at a structure that r²SCAN relaxed in our DFT code, in a cell that a learned potential had quenched. A defect's structure is a minimum from a search about one site. It needn't be the lowest there, nor its charge the stable one. The cell has one defect for about 100 O, and a uniform background cancels any charge. Its O are matched to the perfect film's by the least movement, which also names any vacant site, and a distance from the defect is from the nearest of that site and its H. r²SCAN and LAK are meta-GGAs, and HSE06 is a screened hybrid. A shift is a core electron's binding energy, as XPS sees it, less its element's mean in the perfect cell. An initial-state shift has no hole, and is that of the depth of r²SCAN's 1s level, for the metals too. A shift with the hole comes from the cost in total energy of taking an electron from one atom's O 1s, In 3d, Ga 2p or Zn 2p shell and out of the cell, while the valence electrons relax, without spin, and the atoms and the other core electrons are held. That cost less the 1s level's depth is set against its mean over eight O, or two atoms of that metal, drawn at random from the perfect cell, and the difference is added to the initial-state shift. A defect's cell is aligned with the perfect one on the levels of the half of the atoms that lie furthest from the defect. The atoms described are any hydroxyl's O, the nearest metal to any H on metal and, where electrons are trapped, the nearby metal or pair of metals whose spheres gain most s electrons in r²SCAN. Beside an H, those must also match the metals that hold the electrons in our DFT code. If that leaves no O or no metal, the most changed one is added, which is that within 4 Å whose 1s level the defect moves most, up or down. In, Ga and Zn count as bonded to O within 2.65, 2.35 and 2.5 Å, and to H within 2.45, 2.2 and 2.25, and H to O within 1.3.", "film's_making": "The film is modelled by 7 cubic, periodic and stoichiometric cells of 156 atoms, with no surface and no hydrogen of their own. A learned potential cooled each from a melt, at 30 K/ps from 1,900 to 700 K, at no pressure. Most compositions were cooled more slowly, but those like this one then tend to crystallise. 1 more of this film's cells was dropped for beginning to crystallise. r²SCAN relaxed the cells to zero pressure, though a cube keeps a shear stress of about 1 GPa, and aged them: it put a vacancy (neutral, and +2) or a proton at each O, or a hydride beside each metal atom, relaxed, undid that and relaxed again, and kept any form that was over 0.04 eV lower with no O–O or metal–metal bond. A wider search can still find lower ones. A sputtered or ALD film isn't made so, and its structure may differ.", "known_errors": "An initial-state shift can have the wrong sign beside a defect: in our first 450 or so defects, r²SCAN's hole added 0.4 to 1.0 eV at a hydroxyl, and took 0.3 to 1.0 eV from a metal with trapped electrons, 0.2 ± 0.1 from a hydride's metal and 0.1 ± 0.2 from an O beside a vacancy. Beside a charged defect that was alone, with no free carriers, the shifts would be roughly 0.2 eV higher for each positive charge and lower for each negative one, which can be 100% of them, and that isn't added. The few drawn atoms leave the zero of the shifts with a hole unsure by about 0.04 eV, or 8% of a shift of 0.5 eV. In five defects' cells, a cutoff of 600 eV or four k-points moved r²SCAN's shifts by at most 0.01 eV, or 2% of their mean size. Between gases, such shifts were within about 5% of those of PySCF with all electrons, though each metal had only two or three gases. No larger cell was tried, and no second code has repeated a film.", "lab_check": "Against hydroxyls' measured O 1s shifts in eight crystalline hydroxides and oxyhydroxides, r²SCAN's were 14% (0.16 eV) off on average, mostly too small, which passes our bar of 25%. LAK's and HSE06's were 12% off. In amorphous InGaZnO₄, ZnGa₂O₄ and ZnAl₂O₄, seven separations of O 1s from a metal's line, less the same in that metal's own oxide, were 92% (0.23 eV) off in r²SCAN, which misses that bar, though the sources themselves scatter by 0.1 to 0.3 eV. The shifts of metal–metal bonds in GaSe and InSe had the right sign and were 33% too small, but are too few for a test. No shift at a vacancy or a hydride was checked.", "series": "XPS shifts: added H atoms in amorphous Ga–Zn oxide (Ga:Zn = 1:2)", "cell": {"name": "cell 4, site 104", "atoms_with_no_defect": "Ga24 Zn48 O84", "side_Å": 12.56, "film's_density_g/cm³": 5.14}, "charge": "+1", "hydrogen_is": "a hydroxyl", "atoms_within_4_Å_of_the_defect_or_described_below,_by_their_numbers_in_this_cell,_xyz_in_Å": "H 156: 0.00 0.00 0.00; O 123: -0.16 0.76 -0.60; O 114: 0.40 -1.89 0.52; Ga 10: 1.74 1.06 -1.27; Zn 41: -1.93 0.29 -1.59; Zn 44: 0.49 -2.12 -1.44; O 131: 1.82 -0.72 -1.91; O 90: 1.90 1.94 0.48; O 87: -0.50 1.69 2.12; Zn 62: -2.18 0.87 1.46; Ga 0: -1.15 -2.17 1.46; Ga 18: 0.34 2.77 0.89; O 101: -1.57 -0.68 2.45; O 78: -1.61 -1.50 -2.10; O 104: -3.14 0.82 -0.17; Zn 47: 0.01 0.15 3.44; Zn 38: 2.07 -2.48 1.44; O 72: 1.09 1.68 -2.93; Zn 66: -0.57 2.66 -2.43; O 124: -0.06 3.67 -0.72; O 109: -2.65 -2.62 0.45; O 89: -2.34 2.00 -2.49", "about_this_form": ["The film doesn't go back once this defect is undone, so its changes include a lasting rearrangement."], "atoms": [{"line": "O 1s of atom 123", "is": "a hydroxyl's O", "neighbours_(and_how_many_O_each_metal_has)": "Ga at 2.04 Å (5 O), Zn at 2.08 Å (4 O); H at 0.979 Å", "from_the_defect_Å": 0.98, "in_the_perfect_film": "Ga at 1.90 Å (4 O), Ga at 2.00 Å (5 O), Zn at 2.03 Å (4 O), Zn at 2.09 Å (4 O)", "moved_from_there_Å": 0.67, "initial-state_shift_in_r²SCAN_eV": 0.44, "of_which_the_change_from_the_perfect_film_eV": 0.43, "shift_with_the_hole_eV": {"r²SCAN": 0.98, "LAK": 1.12, "HSE06": 1.03}}, {"line": "Ga 2p of atom 18", "is": "the most changed metal within 4 Å", "neighbours": "O at 1.81, 1.84, 1.89 and 1.96 Å; nearest metal Zn at 2.78 Å", "from_the_defect_Å": 2.93, "in_the_perfect_film": "O at 1.81, 1.81, 1.84 and 1.90 Å; nearest metal Ga at 2.79 Å", "moved_from_there_Å": 0.56, "initial-state_shift_in_r²SCAN_eV": 0.46, "of_which_the_change_from_the_perfect_film_eV": 0.49, "shift_with_the_hole_eV": {"r²SCAN": 0.5, "LAK": 0.49, "HSE06": 0.55}}], "other_atoms_within_4_Å": {"columns": "the atom (and its neighbours), its distance from the defect in Å, its initial-state shift in r²SCAN, and the change in that from the perfect film, in eV", "rows": ["O 114 (GaZn2) 2.01 0.10 0.25", "Ga 10 (5 O) 2.40 0.55 0.11", "Zn 41 (4 O) 2.51 0.07 0.01", "Zn 44 (5 O, was 4 O) 2.61 -0.10 0.12", "O 131 (GaZn3) 2.73 0.11 -0.08", "O 90 (Ga3) 2.76 0.33 0.20", "O 87 (GaZn3) 2.76 -0.12 -0.23", "Zn 62 (4 O) 2.77 -0.14 -0.04", "Ga 0 (4 O) 2.85 0.11 0.02", "O 101 (GaZn3) 2.99 0.22 -0.20", "O 78 (GaZn3) 3.04 0.27 -0.17", "O 104 (Zn4) 3.25 0.01 -0.04", "Zn 47 (4 O) 3.44 0.10 -0.20", "Zn 38 (4 O) 3.54 -0.11 0.07", "O 72 (GaZn3) 3.55 0.18 0.17", "Zn 66 (4 O) 3.65 0.09 -0.08", "O 124 (GaZn3, was GaZn2) 3.74 0.44 0.52", "O 109 (Ga2Zn2) 3.76 0.23 0.03", "O 89 (Zn4) 3.96 0.39 0.29"]}, "initial-state_shifts_in_r²SCAN_of_the_cell's_83_O_other_than_a_hydroxyl's": {"mean_change_from_the_perfect_film_of_the_11_within_4_Å_eV": 0.07, "greatest_eV": {"here": 0.91, "at_the_same_sites_in_the_perfect_film": 0.81}, "number_over_+0.8_eV": {"here": 1, "at_the_same_sites_in_the_perfect_film": 1}}, "rough_addition_to_the_shifts_beside_the_defect_if_it_were_alone,_with_no_background_or_free_carriers,_as_a_point_charge_in_the_film's_calculated_static_permittivity_eV": 0.25, "mean_seconds_for_one_hole_on_16_vCPUs,_with_the_last_two_starting_from_r²SCAN's_orbitals": {"the start in PBEsol": 431, "r²SCAN": 380, "LAK": 384, "HSE06": 3039}, "run_times": ["r²SCAN ground state, with core levels and field gradients, in VASP, 2 runs (156 to 157 atoms): 521 to 577 s each on 16 vCPUs (AMD EPYC, Intel Xeon).", "single points with a core hole in r²SCAN, then LAK, then HSE06, in VASP, 2 runs (157 atoms): 2,616 to 5,857 s each on 16 vCPUs (Intel Xeon).", "LAK ground state, with core levels and field gradients, in VASP (157 atoms): 657 s on 16 vCPUs (Intel Xeon).", "HSE06 ground state, with core levels and field gradients, in VASP (157 atoms): 2,909 s on 16 vCPUs (AMD EPYC)."]}